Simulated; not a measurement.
{"material": "amorphous SiO₂/largely crystalline HfO₂ with an oxide layer of 50% Be and 50% Tm", "family": "dipole layers between amorphous silica and largely crystalline hafnia", "design": {"dopant": "Be", "codopant": "Tm", "share": 50}, "added_cations_1e14_per_cm2": {"Be": 3.63, "Tm": 3.63}, "method": "Learned potentials made this structure. NEP89 quenched the two films, and PET-MAD relaxed them, and then, with every mass set to 25 u, melted the middle of the stack at 5000 K, held it at 3200 K for 4.5 ps, cooled it to 1400 K in 9 ps and then to 100 K, and relaxed it. r²SCAN in our DFT code at 500 eV (PAW, Γ point, dipole correction) then relaxed it for up to 12 steps, towards 0.12 eV/Å. Atoms tagged 0 stayed where the potentials put them, and those tagged 2 moved as one body. The undoped stacks' and crystalline oxides' values were calculated beforehand in our DFT code, with the same PAW files. A threshold shift is the vacuum step of a blank, which is the same stack with a layer of HfO₂, less this stack's. The learned potential is poor for open 4f shells, so it melted Lu in place of Tm, and only the DFT relaxation tells the two apart. There Tm is trivalent, with its 4f electrons held in the core, so their levels are left out of the gap.", "check_against_measurements": "This method missed its check: for six elements, differences between mean shifts were 0.32 V off, where 0.25 was allowed and predicting no change gives 0.44. That supports a large change's direction, and not its size. The other quantities are unchecked. No measured shift was compared for Be. No measured shift was compared for Tm.", "limits": "There is no silicon channel, gate metal or fixed charge, and the layer was put at the interface by hand. The potentials have no explicit long-range electrostatics. PET-MAD's energies favour large dipoles more than r²SCAN's do, so it probably exaggerates differences between layers. The slab's free faces can set its gap. The melt's height is fixed by an assumed volume for each oxide, which the added thickness mostly repeats.", "note": "This is one small glass. Its step scatters from glass to glass by 0.6 to 1.2 V, depending on the layer, so only the mean of many is a prediction. A state's shares are as our DFT code divides it among the atoms, and another division would give other shares.", "caution": "Some of these results are doubtful; see the notes after them.", "zero_of_the_shifts": "The blank only adds HfO₂ to HfO₂, which should shift nothing, yet its vacuum step lies 0.26 ± 0.05 V from that of the stack with no layer, for an unknown cause. So the zero of these shifts is unsure by about that much, and those from the blank were mostly more negative than the measured ones. This layer's mean shift is negative from the blank and positive from the stack with no layer, so the calculation doesn't show which way it moves a threshold.", "threshold_shift_of_all_cells_V": {"mean": -0.06, "standard_error": 0.083, "cells": 127, "mean_from_the_stack_with_no_layer": 0.203}, "r2SCAN": {"vacuum_step_hafnia_less_silica_eV": -1.464, "slab_gap_eV": 4.163, "highest_filled_state_shares": {"O": 0.95, "Si": 0.0, "Hf": 0.04, "Be": 0.01, "Tm": 0.0}, "lowest_empty_state_shares": {"O": 0.41, "Si": 0.0, "Hf": 0.58, "Be": 0.0, "Tm": 0.01}, "threshold_shift_V": -0.18, "largest_force_left_eV_per_angstrom": 0.248, "dopants": {"Be": {"effective_coordination_number": 3.7, "oxygen_bond_angstrom": 1.617, "share_of_its_oxygens_on_Si": 0.33, "share_of_its_oxygens_on_Hf": 0.75}, "Tm": {"effective_coordination_number": 4.85, "oxygen_bond_angstrom": 2.193, "share_of_its_oxygens_on_Si": 0.53, "share_of_its_oxygens_on_Hf": 0.58}}, "Si_O_Si_bridges": 41, "oxygens_on_one_Si": 14, "O_O_bonds": 0}, "structure_from_the_learned_potentials": {"cell_angstrom": [10.5, 10.5, 28.0], "elements": "O O O O O O Si Si Si O O O Si O Si Si Si Si O O O O O Si O O O Si O O Si O O O Si O O O Si O O Si O O O O O Si Si O Si O O O O O Si O O Si O Si O Si Si Si O O Si O O O O Hf Hf O Hf Hf O O Hf O O O Hf O O O O O O O Hf O Hf O O O O O Hf Hf O O O Hf Hf Hf O Hf O Hf O O O Hf O Hf O O O O O Hf O O O O O Hf O O Hf O Hf O O O Hf O O Hf Hf O O O Be O O Tm O Tm O O Be Be Be Tm O O O Tm", "tags": "110011000000110100011000011101011011011011000001000010111000010101010111122221121222212121222121212221222112111121121212212111122212111111112212111111111111111111", "positions_angstrom": [[7.406, 10.328, 17.186], [3.388, 5.528, 10.816], [2.245, 6.961, 5.922], [9.739, 0.756, 5.135], [2.831, 2.445, 11.275], [0.25, 1.876, 10.983], [4.377, 3.445, 6.703], [8.325, 4.834, 6.484], [2.793, 5.748, 6.85], [3.972, 4.904, 6.071], [1.731, 2.239, 8.773], [9.006, 8.667, 5.463], [7.43, 9.871, 11.622], [3.344, 8.714, 16.804], [6.05, 4.673, 8.711], [9.506, 1.743, 12.007], [5.438, 9.182, 6.539], [8.047, 7.608, 6.26], [8.058, 1.578, 6.906], [2.148, 4.75, 13.023], [3.635, 8.029, 10.158], [2.16, 9.079, 7.672], [0.265, 2.458, 6.712], [9.608, 6.411, 8.494], [4.755, 3.789, 8.263], [6.945, 3.88, 9.797], [5.25, 3.98, 14.878], [2.777, 9.416, 10.293], [3.973, 8.956, 5.864], [1.133, 4.307, 10.547], [6.451, 1.424, 6.784], [8.781, 0.324, 11.652], [5.942, 3.506, 12.298], [10.213, 9.863, 7.342], [8.424, 6.774, 11.415], [1.213, 6.832, 11.684], [1.187, 9.284, 5.265], [5.519, 6.062, 9.402], [4.452, 2.754, 15.624], [9.506, 5.06, 7.596], [9.248, 6.321, 10.073], [1.879, 5.402, 11.52], [5.422, 9.258, 8.182], [1.712, 4.614, 7.322], [3.032, 2.526, 6.589], [6.487, 8.022, 6.133], [5.645, 2.652, 6.071], [3.971, 6.544, 9.648], [9.346, 2.083, 6.046], [3.34, 6.514, 8.163], [2.411, 8.58, 6.136], [6.914, 4.845, 7.33], [6.429, 10.317, 10.42], [8.411, 7.38, 7.869], [1.18, 9.442, 9.779], [8.468, 2.989, 11.793], [1.525, 2.693, 10.373], [0.404, 7.352, 8.266], [8.251, 6.157, 5.546], [1.647, 2.975, 7.344], [6.047, 0.08, 5.98], [2.303, 9.14, 13.365], [5.942, 1.275, 8.316], [7.194, 3.938, 11.406], [10.173, 9.781, 5.721], [5.38, 0.011, 9.213], [8.738, 3.546, 5.562], [3.827, 0.062, 9.745], [0.667, 8.96, 8.286], [3.145, 7.825, 13.808], [2.569, 9.638, 11.874], [3.845, 3.338, 17.067], [9.212, 4.323, 14.311], [2.081, 4.382, 21.333], [9.078, 4.376, 21.339], [0.329, 0.241, 21.041], [0.334, 6.966, 22.434], [6.829, 5.692, 18.39], [7.622, 6.146, 14.875], [7.332, 5.491, 21.054], [10.232, 8.474, 15.579], [7.332, 0.242, 21.048], [5.583, 5.822, 22.865], [0.313, 2.962, 20.85], [3.83, 1.713, 22.434], [4.699, 6.549, 18.05], [2.079, 0.573, 22.851], [2.172, 6.832, 18.953], [5.578, 3.01, 22.818], [0.873, 5.185, 17.421], [2.089, 8.266, 22.797], [3.848, 8.215, 20.845], [0.325, 1.714, 22.433], [5.881, 1.686, 18.628], [3.839, 6.968, 22.433], [0.689, 8.7, 13.603], [9.085, 8.263, 22.811], [8.105, 2.327, 15.509], [2.085, 5.826, 22.857], [2.073, 3.012, 22.8], [5.584, 9.627, 21.329], [0.0, 6.493, 18.857], [9.081, 0.568, 22.859], [3.834, 0.242, 21.039], [5.589, 8.264, 22.809], [7.47, 8.778, 18.582], [7.255, 4.211, 15.081], [5.584, 4.377, 21.342], [1.546, 1.572, 18.297], [3.666, 8.331, 18.729], [0.339, 3.015, 15.967], [4.247, 2.597, 18.904], [5.576, 0.567, 22.856], [8.348, 8.7, 15.289], [2.26, 3.968, 19.184], [7.328, 1.714, 22.441], [5.552, 9.167, 19.151], [9.08, 9.627, 21.332], [10.495, 8.063, 17.543], [9.087, 5.82, 22.863], [3.838, 2.963, 20.852], [6.991, 7.318, 17.201], [3.836, 5.49, 21.049], [4.021, 7.493, 15.498], [2.996, 5.753, 15.91], [7.213, 4.247, 17.104], [5.458, 1.504, 15.821], [9.072, 3.011, 22.816], [7.326, 2.96, 20.856], [2.082, 9.631, 21.325], [9.152, 9.705, 19.223], [0.33, 5.488, 21.048], [3.018, 5.354, 17.903], [9.516, 4.554, 19.125], [0.403, 10.405, 18.312], [5.812, 8.205, 15.149], [2.08, 9.573, 19.186], [8.474, 6.866, 19.008], [0.355, 3.224, 18.213], [5.351, 4.307, 19.201], [0.328, 8.213, 20.848], [7.336, 6.967, 22.44], [7.52, 1.773, 17.443], [7.338, 8.212, 20.85], [10.393, 6.539, 15.034], [9.379, 1.768, 18.175], [9.529, 2.83, 14.817], [7.828, 8.284, 11.303], [2.624, 10.339, 14.351], [6.586, 10.172, 15.04], [9.367, 6.801, 12.76], [1.301, 1.275, 14.939], [0.355, 10.35, 16.283], [6.72, 10.102, 13.031], [9.107, 5.974, 14.183], [0.282, 7.458, 12.678], [7.222, 7.518, 15.574], [3.888, 3.422, 12.707], [3.135, 2.567, 14.663], [10.104, 1.811, 13.592], [7.438, 5.533, 11.754], [1.158, 4.891, 15.087]]}, "structure_after_r2SCAN": {"cell_angstrom": [10.5, 10.5, 28.0], "elements": "O O O O O O Si Si Si O O O Si O Si Si Si Si O O O O O Si O O O Si O O Si O O O Si O O O Si O O Si O O O O O Si Si O Si O O O O O Si O O Si O Si O Si Si Si O O Si O O O O Hf Hf O Hf Hf O O Hf O O O Hf O O O O O O O Hf O Hf O O O O O Hf Hf O O O Hf Hf Hf O Hf O Hf O O O Hf O Hf O O O O O Hf O O O O O Hf O O Hf O Hf O O O Hf O O Hf Hf O O O Be O O Tm O Tm O O Be Be Be Tm O O O Tm", "tags": "110011000000110100011000011101011011011011000001000010111000010101010111122221121222212121222121212221222112111121121212212111122212111111112212111111111111111111", "positions_angstrom": [[7.195, 10.292, 16.914], [3.439, 5.546, 10.81], [2.245, 6.961, 5.922], [9.739, 0.756, 5.135], [2.99, 2.576, 11.164], [0.444, 1.847, 10.988], [4.377, 3.445, 6.703], [8.325, 4.834, 6.484], [2.793, 5.748, 6.85], [3.972, 4.904, 6.071], [1.731, 2.239, 8.773], [9.006, 8.667, 5.463], [7.513, 9.904, 11.464], [3.311, 8.618, 16.425], [6.05, 4.673, 8.711], [9.583, 1.723, 11.827], [5.438, 9.182, 6.539], [8.047, 7.608, 6.26], [8.058, 1.578, 6.906], [2.08, 4.781, 12.887], [3.655, 8.052, 10.131], [2.16, 9.079, 7.672], [0.265, 2.458, 6.712], [9.608, 6.411, 8.494], [4.755, 3.789, 8.263], [6.807, 3.817, 9.856], [5.008, 4.096, 14.7], [2.772, 9.429, 10.249], [3.973, 8.956, 5.864], [1.168, 4.326, 10.413], [6.451, 1.424, 6.784], [8.848, 0.356, 11.333], [6.316, 3.549, 12.58], [10.213, 9.863, 7.342], [8.428, 6.807, 11.324], [1.189, 6.863, 11.474], [1.187, 9.284, 5.265], [5.547, 6.084, 9.374], [4.287, 2.76, 15.333], [9.506, 5.06, 7.596], [9.272, 6.266, 10.046], [1.861, 5.434, 11.398], [5.422, 9.258, 8.182], [1.712, 4.614, 7.322], [3.032, 2.526, 6.589], [6.487, 8.022, 6.133], [5.645, 2.652, 6.071], [4.005, 6.573, 9.625], [9.346, 2.083, 6.046], [3.34, 6.514, 8.163], [2.411, 8.58, 6.136], [6.914, 4.845, 7.33], [6.38, 10.324, 10.393], [8.411, 7.38, 7.869], [1.167, 9.448, 9.77], [8.656, 3.035, 11.517], [1.631, 2.73, 10.332], [0.404, 7.352, 8.266], [8.251, 6.157, 5.546], [1.647, 2.975, 7.344], [6.047, 0.08, 5.98], [2.318, 9.059, 13.277], [5.942, 1.275, 8.316], [7.341, 3.964, 11.376], [10.173, 9.781, 5.721], [5.349, 0.022, 9.186], [8.738, 3.546, 5.562], [3.79, 0.085, 9.676], [0.667, 8.96, 8.286], [3.112, 7.692, 13.61], [2.597, 9.668, 11.824], [3.548, 3.181, 16.741], [9.175, 4.219, 14.103], [1.901, 4.224, 20.931], [8.898, 4.218, 20.937], [0.149, 0.082, 20.639], [0.154, 6.807, 22.032], [6.668, 5.492, 18.028], [7.492, 5.974, 14.573], [7.152, 5.333, 20.652], [10.105, 8.402, 15.332], [7.152, 0.084, 20.646], [5.403, 5.664, 22.463], [0.133, 2.804, 20.448], [3.65, 1.554, 22.032], [4.552, 6.469, 17.622], [1.899, 0.414, 22.449], [2.055, 6.696, 18.614], [5.398, 2.852, 22.417], [0.716, 5.03, 17.161], [1.909, 8.107, 22.395], [3.668, 8.056, 20.444], [0.145, 1.556, 22.031], [5.583, 1.6, 18.242], [3.659, 6.809, 22.032], [0.684, 8.656, 13.448], [8.905, 8.105, 22.409], [8.004, 2.217, 15.246], [1.905, 5.668, 22.455], [1.892, 2.854, 22.398], [5.404, 9.469, 20.928], [-0.138, 6.382, 18.515], [8.901, 0.409, 22.457], [3.654, 0.084, 20.637], [5.409, 8.106, 22.407], [7.302, 8.624, 18.189], [7.103, 4.02, 14.621], [5.404, 4.218, 20.94], [1.507, 1.44, 18.02], [3.505, 8.206, 18.346], [0.222, 2.85, 15.752], [3.843, 2.288, 18.525], [5.396, 0.409, 22.455], [8.212, 8.563, 15.13], [2.074, 3.815, 18.87], [7.148, 1.555, 22.039], [5.386, 9.031, 18.775], [8.9, 9.468, 20.93], [10.44, 8.023, 17.279], [8.907, 5.662, 22.461], [3.658, 2.805, 20.451], [6.805, 7.129, 16.859], [3.656, 5.331, 20.647], [4.008, 7.261, 15.282], [2.818, 5.629, 15.681], [7.006, 4.058, 16.762], [5.365, 1.569, 15.467], [8.892, 2.852, 22.415], [7.146, 2.802, 20.454], [1.902, 9.473, 20.924], [8.972, 9.555, 18.847], [0.15, 5.33, 20.646], [2.96, 5.19, 17.646], [9.28, 4.378, 18.776], [0.234, 10.283, 18.0], [5.726, 8.064, 14.764], [1.933, 9.445, 18.814], [8.358, 6.736, 18.616], [0.203, 3.085, 17.948], [5.039, 4.209, 18.78], [0.148, 8.055, 20.446], [7.156, 6.809, 22.039], [7.353, 1.753, 17.176], [7.158, 8.054, 20.449], [10.258, 6.453, 14.903], [9.249, 1.608, 17.893], [9.438, 2.708, 14.647], [7.889, 8.32, 11.136], [2.647, 10.22, 14.304], [6.41, 10.08, 14.85], [9.364, 6.797, 12.654], [1.258, 1.192, 14.69], [0.221, 10.284, 15.99], [6.932, 10.16, 12.913], [9.017, 5.865, 14.039], [0.278, 7.442, 12.515], [7.094, 7.362, 15.249], [3.965, 3.675, 12.574], [3.043, 2.54, 14.29], [10.026, 1.718, 13.426], [7.417, 5.582, 11.616], [0.976, 4.765, 14.903]]}, "notes_on_the_results": {"known_limit": "Where our DFT code holds a lanthanide's 4f shell in the core, it uses pslibrary's PAW files with an added f projector. That projector was set by agreement with VASP, so a repeat in VASP isn't wholly independent. "}, "run_times": ["melt and quench of 2 cells with the learned potential PET-MAD, 64 runs (162 atoms): 2,083 to 5,245 s each on 4 vCPUs (AMD EPYC, Intel Xeon).", "r²SCAN relaxation in our DFT code, 128 runs (162 atoms): 116 to 1,040 s each on 16 vCPUs (AMD EPYC, Intel Xeon).", "HSE06 single point in our DFT code, 4 runs (162 atoms): 441 to 1,067 s each on 16 vCPUs (AMD EPYC, Intel Xeon)."]}